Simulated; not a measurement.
{"formula": "Mg4Sn", "space_group": "Imma", "property": "relaxed structure and formation energy", "method": {"name": "r²SCAN", "program": "dft", "known_error": "On alloys and other crystals with few anions or none in our tests, it missed measured formation enthalpies by 0.05 eV per atom and volumes by 1.5% on average. Its competing phases and elements may have used any of our builds. Put on one zero, their energies agreed within 0.13 meV per atom in nine of ten, but about one magnetic run in fifty ended in another state."}, "notes": ["A learned potential took the relaxation's first steps, and DFT finished it. No distortion of lower symmetry was looked for, except any that an order of spins or orbitals brings, so the crystal may be unstable against one.", "The values with spin–orbit coupling rest on a further run, with no atom moved. All the others leave it out.", "The hull is built from a list of measured and predicted phases of these elements, in the same method. Most of those were relaxed by a learned potential and then loosely by DFT, which in a few left the potential's cell as it was.", "The states at the Fermi level are averaged over about 0.1 eV.", "A label such as Mg1 counts that element's sites, in the structure's order.", "The formation energy is relative to hcp Mg and grey Sn.", "Our list of phases has no other structure of this formula, so none was compared.", "r²SCAN puts grey tin, the reference for Sn, about 0.1 eV per atom too far below white tin, the metal (against the real difference in Mehl et al., arXiv:2010.07168). So a metal's formation energy can be about 0.1 eV too high for each Sn atom, as our fit to measured intermetallics also finds, with a wide scatter. That changes its energy above the hull only where elemental Sn is a competing phase."], "values": {"formation_energy_eV_per_atom": -0.024, "energy_above_hull_meV_per_atom": 132, "cohesive_energy_eV_per_atom": 2.04, "band_gap_eV": 0.0, "states_at_fermi_level_per_eV_per_atom": 0.36, "unenhanced_sommerfeld_coefficient_mJ_per_K2_per_mol_of_atoms": 0.84, "density_g_per_cm3": 3.18, "volume_Å3_per_atom": 22.55, "magnetic_order": "none", "formation_energy_with_spin_orbit_eV_per_atom": -0.023, "band_gap_with_spin_orbit_eV": 0.0, "states_at_fermi_level_with_spin_orbit_per_eV_per_atom": 0.36, "dimensions_of_bonding": 3, "is_polar": false, "nearest_neighbours_Å": {"Mg–Mg": 2.92, "Mg–Sn": 3.08}, "neighbours": {"Mg1": "8 Mg (2 at 3.01, 2 at 3.07 and 4 at 3.24 Å) and 4 Sn at 3.32 Å [cuboctahedron]", "Mg2": "3 Sn (2 at 3.08 and 1 at 3.30 Å) and 10 Mg (4 at 3.15, 4 at 3.24 and 2 at 3.47 Å)", "Mg3": "8 Mg at 2.92 to 3.47 Å and 3 Sn (2 at 3.13 and 1 at 3.36 Å)", "Sn": "13 Mg at 3.08 to 3.36 Å"}, "lowest_mixture_of_other_formulas": [{"formula": "Mg2Sn", "space_group": "Fm-3m", "share_of_atoms": 0.6, "formation_energy_eV_per_atom": -0.26, "structure_is_from": "the Materials Project"}, {"formula": "Mg", "share_of_atoms": 0.4}], "energy_above_that_mixture_meV_per_atom": 132}, "structure": {"cell": {"a": 4.756, "b": 6.149, "c": 15.42}, "sites": [["Mg", "4a", 0, 0, 0], ["Mg", "4e", 0, 0.25, 0.3981], ["Mg", "8h", 0, 0.0075, 0.1953], ["Sn", "4e", 0, 0.25, 0.6122]], "relaxed_in": "r²SCAN", "before_relaxation": {"source": "a calculated one from the Alexandria database", "space_group": "Imma", "cell": {"a": 4.847, "b": 6.175, "c": 15.444}, "sites": [["Mg", "4a", 0, 0, 0], ["Mg", "4e", 0, 0.25, 0.3978], ["Mg", "8h", 0, 0.0053, 0.1959], ["Sn", "4e", 0, 0.25, 0.6121]]}}, "notes_on_the_results": {"notes": ["No moments survive from a start with parallel spins."]}, "run_times": {"relaxation_and_ground_state": ["The learned potential PET-MAD, first guess at the structure, which DFT may not use (10 atoms): 16 s on 4 vCPUs (AMD EPYC).", "r²SCAN single point, 4 runs (10 atoms): from 12 s (48 k-points, spin-polarised) to 34 s (160 k-points, spin-polarised, light settings) on 4 vCPUs (Intel Xeon), summing to 83 s.", "r²SCAN relaxation (10 atoms, 200 k-points, 4 steps): 6 s on 16 vCPUs (AMD EPYC).", "r²SCAN single point with band energies (10 atoms, 200 k-points, bands at 220 k-points): 8 s on 16 vCPUs (AMD EPYC).", "r²SCAN single point with density of states (10 atoms, 100 k-points, 800-point k-mesh for the density of states): 11 s on 16 vCPUs (AMD EPYC).", "r²SCAN+SOC single point with density of states (10 atoms, 100 k-points, 800-point k-mesh for the density of states): 23 s on 16 vCPUs (AMD EPYC).", "Together these used 19 vCPU-minutes."]}}